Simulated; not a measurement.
{"formula": "Sr2YCu2GaO7", "space_group": "Ima2", "property": "relaxed structure and formation energy", "method": {"name": "r²SCAN", "program": "dft", "known_error": "On oxides and halides in our tests, it missed measured formation enthalpies by 0.07 eV per atom and volumes by 1% on average. Its competing phases and elements may have used any of our builds. Put on one zero, their energies agreed within 0.13 meV per atom in nine of ten, but about one magnetic run in fifty ended in another state."}, "notes": ["A learned potential took the relaxation's first steps, and DFT finished it. No distortion of lower symmetry was looked for, except any that an order of spins or orbitals brings, so the crystal may be unstable against one.", "The hull is built from a list of measured and predicted phases of these elements, in the same method. Most of those were relaxed by a learned potential and then loosely by DFT, which in a few left the potential's cell as it was.", "In our tests the cohesive energies of 22 transition metals missed by 0.4 eV per atom on average, and a compound carries its elements' errors in proportion.", "A label such as O1 counts that element's sites, in the structure's order.", "Our list of phases has no other structure of this formula, so none was compared.", "r²SCAN can choose the wrong magnetic order, or give one to a crystal that really has none."], "caution": "Some of these results are doubtful; see the notes after them.", "values": {"formation_energy_eV_per_atom": -2.365, "energy_above_hull_meV_per_atom": 0, "cohesive_energy_eV_per_atom": 5.31, "band_gap_eV": 0.47, "gap_is_direct": false, "least_direct_gap_eV": 1.22, "density_g_per_cm3": 5.67, "volume_Å3_per_atom": 12.91, "magnetic_order": "antiferromagnetic", "kind_of_order_is_decided_in_this_method": true, "net_moment_μB_per_formula_unit": 0.0, "dimensions_of_bonding": 3, "is_polar": true, "nearest_neighbours_Å": {"Ga–O": 1.83, "Cu–O": 1.92, "Y–O": 2.36, "Sr–O": 2.46}, "neighbours": {"Sr": "9 O at 2.46 to 3.10 Å", "Y": "8 O (2 at 2.36, 4 at 2.40 and 2 at 2.43 Å) [YO₈ cube]", "Cu": "5 O (2 at 1.92, 2 at 1.93 and 1 at 2.41 Å) [CuO₅ square pyramid]", "Ga": "4 O (2 at 1.83, 1 at 1.89 and 1 at 1.90 Å) [GaO₄, with angles of 103, 107 and 135°]", "O1": "2 Ga at 1.89 and 1.90 Å (123° apart) and 2 Sr at 2.46 Å", "O2 and O3": "2 Cu at 1.92 to 1.93 Å (167 to 170° apart), 2 Y at 2.36 to 2.43 Å and 2 Sr at 2.74 to 2.82 Å", "O4": "1 Ga at 1.83 Å, 1 Cu at 2.41 Å and 4 Sr at 2.49 to 3.10 Å"}, "shortest_distances_of_other_pairs_Å": {"Y–Cu": 3.14, "Sr–Cu": 3.22, "Cu–Cu": 3.26, "Ga–Ga": 3.33, "Sr–Ga": 3.33, "Sr–Y": 3.45, "Sr–Sr": 3.71, "Y–Y": 3.83}, "lowest_mixture_of_other_formulas": [{"formula": "SrCuO2", "space_group": "Cmcm", "share_of_atoms": 0.385, "formation_energy_eV_per_atom": -1.941, "structure_is_from": "the Materials Project"}, {"formula": "Sr3Ga4O9", "space_group": "P-1", "share_of_atoms": 0.308, "formation_energy_eV_per_atom": -2.548, "structure_is_from": "the Materials Project"}, {"formula": "Y2O3", "space_group": "Ia-3", "share_of_atoms": 0.192, "formation_energy_eV_per_atom": -3.871, "structure_is_from": "the Materials Project"}, {"formula": "CuO", "space_group": "C2/c", "share_of_atoms": 0.115, "formation_energy_eV_per_atom": -0.771, "structure_is_from": "the Materials Project"}], "energy_above_that_mixture_meV_per_atom": -1}, "measured": ["Measured: density 5.678 g/cm³ (single crystal, 153 K, X-ray density, single-crystal X-ray diffraction).", "Measured: volume 12.97 Å³/atom (diffraction)."], "structure": {"cell": {"a": 22.901, "b": 5.462, "c": 5.369}, "sites": [["Sr", "8c", 0.1508, 0.0151, 0], ["Y", "4a", 0, 0, 0.0025], ["Cu", "8c", 0.0713, 0.5007, 0.0029], ["Ga", "4b", 0.25, 0.5699, 0.96], ["O", "4b", 0.25, 0.617, 0.6096], ["O", "8c", 0.062, 0.2466, 0.2497], ["O", "8c", 0.0644, 0.7474, 0.2556], ["O", "8c", 0.176, 0.0416, 0.5241]], "relaxed_in": "r²SCAN", "before_relaxation": {"source": "a calculated one from the Materials Project", "space_group": "Ima2", "cell": {"a": 23.226, "b": 5.53, "c": 5.421}, "sites": [["Sr", "8c", 0.1513, 0.0182, 0], ["Y", "4a", 0, 0, 0.0035], ["Cu", "8c", 0.0711, 0.5009, 0.0035], ["Ga", "4b", 0.25, 0.5696, 0.9639], ["O", "4b", 0.25, 0.6157, 0.6109], ["O", "8c", 0.0614, 0.2487, 0.2521], ["O", "8c", 0.0639, 0.7492, 0.2535], ["O", "8c", 0.1769, 0.0446, 0.5293]]}}, "notes_on_the_results": {"notes": ["Through its 9 O, Sr shares faces with 4 Sr, 1 Y and 4 Cu, edges with 2 Ga, and corners with 5 Sr, 4 Y and 2 Ga. Through its 8 O, Y shares faces with 2 Sr, edges with 4 Y and 8 Cu, and corners with 8 Sr. Through its 5 O, Cu shares faces with 4 Sr, edges with 4 Y, and corners with 4 Cu (Cu–O–Cu 167 to 170°) and 1 Ga. Through its 4 O, Ga shares edges with 4 Sr, and corners with 4 Sr, 2 Cu and 2 Ga (Ga–O–Ga 123°).", "The formation energy is relative to fcc Sr (ferromagnetic in r²SCAN, unlike the real metal; the moments lower that metal by about 8 meV per Sr atom), hcp Y (ferromagnetic in r²SCAN, unlike the real metal; the moments lower that metal by about 40 meV per Y atom), fcc Cu, α-Ga and O₂ molecules.", "The relaxed crystal is itself among the listed phases, one from the Materials Project, and the Materials Project or the COD lists a sample in its space group.", "The band gap is indirect, from a point near k = (0.03, 0.48, 0.01) to the zone-boundary point k = (0, 0.5, 0.5). The least direct gap lies at the zone-boundary point k = (0, 0.5, 0.5). Here k is in the reciprocal axes of the conventional cell.", "Without a U, the gap in r²SCAN of a compound with moments on an open d shell can be several times too narrow."]}, "run_times": {"relaxation_and_ground_state": ["The learned potential PET-MAD, first guess at the structure, which DFT may not use (26 atoms): 13 s on 4 vCPUs (AMD EPYC).", "r²SCAN single point, 4 runs (26 atoms): from 29 s to 44 s (both of those: 25 k-points, spin-polarised) on 4 vCPUs (AMD EPYC), summing to 2.3 min.", "r²SCAN single point, 15 runs (spin-polarised): from 20 s (26 atoms, 72 k-points, light settings) to 2.9 min (52 atoms, 36 k-points, light settings) on 16 vCPUs, summing to 14 min.", "r²SCAN relaxation, 4 runs (26 atoms, spin-polarised): from 46 s (64 k-points, 6 steps) to 87 s (147 k-points, 7 steps) on 16 vCPUs (AMD EPYC), summing to 5.0 min.", "r²SCAN single point (26 atoms, 72 k-points, spin-polarised, light settings): 4.2 min on 16 vCPUs (AMD EPYC).", "r²SCAN single point with band energies, 4 runs (26 atoms, 147 k-points, spin-polarised): from 39 s (bands at 15 k-points) to 1.9 min (bands at 155 k-points) on 16 vCPUs (AMD EPYC), summing to 5.0 min.", "Together these used 7.8 vCPU-hours."]}}